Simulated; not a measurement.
{"formula": "Sr3ZnPdO6", "space_group": "R-3c", "property": "large polarons", "method": {"name": "r²SCAN, by Fröhlich's model and Feynman's solution of it, from the band masses, the Born charges and the vibrations at Γ", "program": "dft", "known_error": "In our tests on six simple semiconductors and halides, the electrons' coupling lay within 20% of the value that follows from measurements in five (listed by Devreese, arXiv:cond-mat/0004497) and was half of it in CuCl (whose measured phonon we took from memory), and holes, edges of d or f bands and compounds of Pb, Bi or Po weren't tested."}, "notes": ["Masses are in electron masses, at the polar phonons' energy from each band edge, and α is the Fröhlich coupling. The model leaves out short-range forces, which can trap a carrier whatever its α.", "Here k is in the reciprocal vectors of the cell that is given.", "The remaining notes are on the crystal's structure and ground state.", "The gap of an oxide of Zn, Cd, In or tetravalent Sn in r²SCAN is often half the real one."], "structure": {"cell": {"a": 9.607, "c": 11.12}, "sites": [["Sr", "18e", 0.3658, 0, 0.25], ["Zn", "6a", 0, 0, 0.25], ["Pd", "6b", 0, 0, 0], ["O", "36f", 0.0211, 0.1731, 0.3871]], "relaxed_in": "r²SCAN", "starting_structure": "a guess, made by putting other elements into another crystal's structure, and relaxing or resizing it with learned potentials"}, "values": {"electron_frohlich_coupling": null, "electron_polaron_binding_meV": null, "electron_polaron_mass_m_e": null, "hole_frohlich_coupling": 3.64, "hole_polaron_binding_meV": 196, "hole_polaron_mass_m_e": 5.1, "mean_longitudinal_polar_phonon_meV": 51}, "ground_state": {"method": "r²SCAN", "program": "dft", "energy_above_hull_meV_per_atom": 0, "magnetic_order": "none"}, "notes_on_the_results": {"notes": ["ε∞ is 4.57 and ε₀ is 13.4, and 1/ε∞ − 1/ε₀, as a mean over directions, is 0.144. The longitudinal polar modes that screen most lie between 32 and 79 meV.", "Electrons, at a point near k = (0.37, 0, 0.52): their bands are flat in some direction, so they have no mass, and the model doesn't apply.", "Holes, at the zone-boundary point k = (0.5, 0.5, 0): the conductivity mass is 2.0, and α uses ⟨√m⟩² = 2.2. Summed over the polar modes, α is 3.64, and with a mean phonon of 51 meV the length √(ħ/2mω) is 5.8 Å. The polaron is bound by 196 meV, and its mass is 5.1. By direction and band, the masses run from about 1.2 to 4.5 or more, so one mass stands for them only roughly. So heavy a carrier, with so short a length, may really be a small polaron, which this model doesn't describe."]}, "run_times": {"this_property": ["r²SCAN DFPT Γ-point phonons, permittivity and Born charges with their ground state (22 atoms, 54 k-points, further k-points of its own for the field's response): 45 s on 16 vCPUs (AMD EPYC).", "r²SCAN single point with band energies, 2 runs (22 atoms, 32 k-points): 13 s (bands at 105 k-points) and 27 s (bands at 197 k-points) on 16 vCPUs (AMD EPYC).", "r²SCAN single point with band energies (22 atoms, 32 k-points, bands at 1 k-point): 10 s on 4 vCPUs (AMD EPYC).", "Together these used 23 vCPU-minutes."]}}